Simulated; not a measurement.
{"formula": "Ba5AuZn4", "space_group": "P4/mmm", "property": "Bader charges", "method": {"name": "r²SCAN, with Bader's analysis of the density", "program": "our DFT code", "known_error": "In our tests on over 100 crystals, our DFT code's and VASP's mean charges of an element differed by 0.01 e in the median, and by about 0.3 e at most, in perchlorates, where our DFT code's match a calculation with all the electrons."}, "notes": ["Sites are numbered by element in the order of the structure's list, and are given only where an element's atoms differ by 0.05 e or more.", "A Bader charge is not an oxidation state: in a salt it's usually smaller, and in an alloy it also counts how the atoms share the space.", "Our own script averages the atoms' charges, and gives any maximum of the density on a bond between two like atoms of a non-metal or metalloid to those atoms.", "Electrons between the atoms, as in an electride, count as an atom's unless the density has a maximum there.", "The values leave out spin–orbit coupling."], "structure": {"cell": {"a": 4.055, "c": 20.406}, "sites": [["Ba", "1a", 0, 0, 0], ["Ba", "2g", 0, 0, 0.2011], ["Ba", "2g", 0, 0, 0.4037], ["Au", "1d", 0.5, 0.5, 0.5], ["Zn", "2h", 0.5, 0.5, 0.1012], ["Zn", "2h", 0.5, 0.5, 0.3001]], "relaxed_in": "r²SCAN", "starting_structure": "a calculated one from the Alexandria database"}, "values": {"mean_charges_e": {"Ba": 1.08, "Au": -1.29, "Zn": -1.03}, "charges_of_unlike_sites_e": {"Ba1": 1.04, "Ba2": 1.04, "Ba3": 1.15}, "mean_basin_volumes_Å3": {"Ba": 30.6, "Au": 37.9, "Zn": 36.2}}, "ground_state": {"method": "r²SCAN", "program": "our DFT code", "energy_above_hull_meV_per_atom": 38, "magnetic_order": "none"}, "run_times": {"this_property": ["Our DFT code, r²SCAN single point with Bader charges (10 atoms, 288 k-points): 31 s on 4 vCPUs (AMD EPYC)."]}}